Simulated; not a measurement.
{"layers_of": "CHC", "formula": "C2H", "series": "Only the coverage changes.", "face": "CoSi₂(111)", "about": "Part of a network of reactions for the thermal atomic layer deposition of CoSi2 on itself. The slab was cut from the crystal at rev-vdW-DF2's lattice (a = 5.349 Å), and is 10.7 Å thick, with its lowest 50% of atoms held and Si outermost. In rev-vdW-DF2 it had the lowest surface energy of 18 endings of 9 low-index faces that aren't polar, each in its smallest cell, at chemical potentials midway between those of the film's equilibria with its two neighbouring solids. In rev-vdW-DF2's tests of this slab with Cl, CO and an adatom, a finer k-mesh than the energies' moved an energy of adsorption by up to 0.02 eV (1.6%), a wider cell (where the site was the same) by 0.01 eV (1.2%), and more held layers by 0.09 eV (7.5%), where the percentages are of those energies' mean size.", "method": "Plane-wave PAW DFT in our DFT code. rev-vdW-DF2 made the structures and vibrations, from starts that learned potentials proposed, and r²SCAN+rVV10, optB88-vdW and RPBE are single points on those structures. optB88-vdW is close kin to rev-vdW-DF2, so their agreement shows little. RPBE has no dispersion, so it binds large fragments too weakly, to the slab and to each other. A star marks what is adsorbed. Energies are electronic, with no zero-point energy unless they say so. PET-MAD ran with D3 dispersion. The slab is Co36Si72, with its lowest 54 atoms held, in a cell of 1.12 nm² by 30 Å, with a dipole correction. Its k-mesh is 2×2 shifted for structures and 3×3 shifted for energies, which are extrapolated from a Gaussian smearing of 0.2 eV. Each energy had a search for lower electronic states. rev-vdW-DF2's also tested for a magnet, and the other methods have spin only where it found one. Each layer is the lowest that was found with every copy whole and touching the slab, and with no atom of the slab over about 1.8 Å from its site. It has to repeat with the cell, so an order that doesn't fit is missed. Copies may not come within bonding distance, of about 1.25 single bonds, except by metal, Si or B atoms, or as bare P. Nothing here tests a layer against breaking up, or against a compound of the film.", "known_errors": ["Against 9 binding energies of H, O and small molecules on Ru, Rh and Ir, derived from measurements, the mean absolute error was 0.33 eV (29% of the mean size) in rev-vdW-DF2, 0.49 (43%) in r²SCAN+rVV10, 0.33 (29%) in optB88-vdW and 0.29 (25%) in RPBE. In rev-vdW-DF2, all of them were too strong. RPBE's error is mostly that of NH₃ and two alkanes, which it binds too weakly or not at all. In rev-vdW-DF2, 7 differences between them of over 0.2 eV (0.61 on average) were 25% off, and 100% had the right sign. So rev-vdW-DF2 missed our pass mark (0.2 eV and 25%, with differences under 50% off and 85% right in sign). Trends between faces are barely tested. No measured case had a halogen, a precursor or a large ligand, or was on Mo or a compound.", "Against the 7 densest layers seen in vacuum on Ru and Rh, the mean absolute error was 0.10 of a layer (17% of the mean size) in rev-vdW-DF2, 0.14 (23%) in r²SCAN+rVV10, 0.10 (17%) in optB88-vdW and 0.08 (14%) in RPBE. Ours end where one more molecule binds by under 30 kT, partly at assumed temperatures, and Cl's and Br's were 56% and 31% too dense in rev-vdW-DF2, though slow sticking may limit the measured ones. Against 2 measured falls of binding with coverage on Ru, the mean absolute error was 0.18 eV (41% of the mean size) in rev-vdW-DF2, 0.15 (34%) in r²SCAN+rVV10, 0.18 (40%) in optB88-vdW and 0.07 (16%) in RPBE. So rev-vdW-DF2 met our pass mark (20% in the layers, and 0.2 eV and 50% in the falls). No measured case was of a large ligand, or on Mo or a compound.", "For 42 random fragments and faces, a search twice as long from another seed differed by 0.010 eV a copy on average over 216 counts (4% of their mean change with coverage), and 0.24 at worst, where no atom of the slab had moved by over 0.8 Å. Where one had, it was 0.037 eV a copy on average over 69 counts (11% of their mean change with coverage), and 0.23 at worst.", "In 54 random cases with no spin in the narrower cells, VASP's r²SCAN+rVV10 gave the changes in a copy's mean energy with coverage within 0.011 eV of this program's on average (2.4% of their mean size), and 0.05 eV at worst."], "search": "At each count the learned potential PET-MAD began 80 to 112 relaxations, of ordered and random arrangements and of changes to the lowest. Another learned potential also ranked the lowest, with short anneals. DFT relaxed up to 5 of each count, and a lower one may exist.", "reaction": "2 CH4(g) → CHC* + 3.5 H2(g)", "how_to_read": "A further copy's energy is the mean for those added since the row before. Structures have z from the clean slab's highest atom. Distances between copies leave out H. Only the last listed copy vibrates, with everything else still, and it needn't be a typical one.", "clean_face_in_rev-vdW-DF2": {"sides_Å": [[11.35, 0.0], [-5.67, 9.83]], "repeats_of_its_smallest_cell": 9, "work_function_eV": 5.15, "highest_atoms_Å": "Si 0.03 2.17 -1.44; Si -1.86 5.44 -1.44; Si -3.75 8.72 -1.44; Si 3.81 2.17 -1.44; Si 1.92 5.44 -1.44; Si 0.03 8.72 -1.44; Si 7.59 2.17 -1.44; Si 5.70 5.44 -1.44; Si 3.81 8.72 -1.44; Co 1.92 1.08 -0.68; Co 0.03 4.35 -0.68; Co -1.86 7.63 -0.68; Co 5.70 1.08 -0.68; Co 3.81 4.35 -0.68; Co 1.92 7.63 -0.68; Co 9.48 1.08 -0.68; Co 7.59 4.35 -0.68; Co 5.70 7.63 -0.68; Si 11.37 -0.01 0.00; Si 9.48 3.26 0.00; Si 7.59 6.54 0.00; Si 3.80 -0.01 0.00; Si 1.91 3.26 0.00; Si 0.02 6.54 0.00; Si 7.59 -0.01 0.00; Si 5.70 3.26 0.00; Si 3.80 6.54 0.00"}, "layers": [{"copies": 1, "per_nm²": 0.9, "each_further_copy_eV": {"rev-vdW-DF2": 3.26, "r²SCAN+rVV10": 3.45, "optB88-vdW": 3.26, "RPBE": 3.83, "range": "0.57 eV, 17% of their mean size (0.19 eV without RPBE)", "signs": "agree"}, "in_rev-vdW-DF2": {"copies_by_their_bonds": {"C to 1 Co and 1 Si (×2)": 1}, "bonds_to_the_slab_Å": {"C–Co": "1.95 to 2.13", "C–Si": "1.79 to 1.94"}, "mean_bader_charge_e": -1.49, "work_function_eV": 4.92, "largest_move_of_a_slab_atom_Å": 0.21, "the_last_copy's_wavenumbers_cm-1": "220 320 393 481 533 728 997 1452 3008", "structure_Å": "C 6.61 7.47 1.14; C 5.77 8.47 1.41; H 5.06 8.50 2.24"}}, {"copies": 3, "per_nm²": 2.7, "each_further_copy_eV": {"rev-vdW-DF2": 3.28, "r²SCAN+rVV10": 3.47, "optB88-vdW": 3.28, "RPBE": 3.87, "range": "0.59 eV, 17% of their mean size (0.19 eV without RPBE)", "signs": "agree"}, "mean_of_all_copies_eV": {"rev-vdW-DF2": 3.27, "r²SCAN+rVV10": 3.46, "optB88-vdW": 3.27, "RPBE": 3.86}, "in_rev-vdW-DF2": {"copies_by_their_bonds": {"C to 1 Co and 1 Si (×2)": 3}, "bonds_to_the_slab_Å": {"C–Co": "1.95 to 2.13", "C–Si": "1.79 to 1.95"}, "to_the_nearest_other_copy_Å": "5.03 to 5.06", "mean_bader_charge_e": -1.51, "work_function_eV": 4.56, "largest_move_of_a_slab_atom_Å": 0.21, "the_last_copy's_wavenumbers_cm-1": "219 315 387 479 527 720 995 1448 3000", "structure_Å": "C 0.59 3.67 1.15; C -0.71 3.88 1.40; H -1.11 4.48 2.22; C 5.36 8.52 1.13; C 4.90 7.28 1.39; H 5.23 6.64 2.22; C 5.08 0.38 1.14; C 6.38 0.58 1.38; H 6.78 1.18 2.21"}}, {"copies": 4, "per_nm²": 3.6, "each_further_copy_eV": {"rev-vdW-DF2": 3.36, "r²SCAN+rVV10": 3.55, "optB88-vdW": 3.35, "RPBE": 4.04, "range": "0.69 eV, 19% of their mean size (0.20 eV without RPBE)", "signs": "agree"}, "mean_of_all_copies_eV": {"rev-vdW-DF2": 3.29, "r²SCAN+rVV10": 3.49, "optB88-vdW": 3.29, "RPBE": 3.9}, "in_rev-vdW-DF2": {"copies_by_their_bonds": {"C to 1 Co and 1 Si (×2)": 4}, "bonds_to_the_slab_Å": {"C–Co": "1.96 to 2.15", "C–Si": "1.79 to 1.94"}, "to_the_nearest_other_copy_Å": "3.24 to 3.62", "mean_bader_charge_e": -1.52, "work_function_eV": 4.47, "largest_move_of_a_slab_atom_Å": 0.22, "the_last_copy's_wavenumbers_cm-1": "229 321 379 484 527 731 1001 1430 2988", "structure_Å": "C 6.96 3.67 1.13; C 8.27 3.85 1.38; H 8.66 4.44 2.22; C 2.16 1.95 1.15; C 2.67 0.73 1.38; H 2.37 0.05 2.20; C -2.50 7.03 1.13; C -1.19 7.16 1.38; H -0.74 7.74 2.21; C 2.16 8.53 1.13; C 2.63 7.29 1.37; H 2.30 6.65 2.20"}}, {"copies": 5, "per_nm²": 4.5, "each_further_copy_eV": {"rev-vdW-DF2": 3.76, "r²SCAN+rVV10": 3.95, "optB88-vdW": 3.76, "RPBE": 4.39, "range": "0.63 eV, 16% of their mean size (0.19 eV without RPBE)", "signs": "agree"}, "mean_of_all_copies_eV": {"rev-vdW-DF2": 3.39, "r²SCAN+rVV10": 3.58, "optB88-vdW": 3.39, "RPBE": 4.0}, "in_rev-vdW-DF2": {"copies_by_their_bonds": {"C to 1 Co and 1 Si (×2)": 4, "C to 1 Co and 1 Si; C to 1 Si": 1}, "bonds_to_the_slab_Å": {"C–Co": "1.80 to 2.14", "C–Si": "1.79 to 2.03"}, "to_the_nearest_other_copy_Å": "3.10 to 3.24", "mean_bader_charge_e": -1.4, "work_function_eV": 4.24, "largest_move_of_a_slab_atom_Å": 0.21, "the_last_copy_is_bonded": "C to 1 Co and 1 Si; C to 1 Si", "the_last_copy's_wavenumbers_cm-1": "127 277 337 370 493 561 748 1694 3234", "structure_Å": "C 6.96 3.67 1.12; C 8.26 3.88 1.39; H 8.63 4.49 2.23; C 2.16 1.93 1.14; C 2.68 0.71 1.35; H 2.39 0.01 2.14; C -2.51 7.03 1.13; C -1.20 7.17 1.37; H -0.75 7.75 2.19; C 2.12 8.48 1.12; C 2.60 7.26 1.38; H 2.28 6.61 2.21; C 9.92 0.92 1.13; C 10.76 0.40 1.95; H 11.16 0.21 2.93"}}, {"copies": 6, "per_nm²": 5.4, "each_further_copy_eV": {"rev-vdW-DF2": 4.11, "r²SCAN+rVV10": 4.32, "optB88-vdW": 4.09, "RPBE": 4.59, "range": "0.50 eV, 12% of their mean size (0.23 eV without RPBE)", "signs": "agree"}, "mean_of_all_copies_eV": {"rev-vdW-DF2": 3.51, "r²SCAN+rVV10": 3.7, "optB88-vdW": 3.5, "RPBE": 4.1}, "in_rev-vdW-DF2": {"copies_by_their_bonds": {"C to 1 Co and 1 Si (×2)": 3, "C to 1 Co and 1 Si; C to 1 Si": 3}, "bonds_to_the_slab_Å": {"C–Co": "1.80 to 2.17", "C–Si": "1.79 to 2.04"}, "to_the_nearest_other_copy_Å": "3.17 to 3.52", "mean_bader_charge_e": -1.26, "work_function_eV": 3.9, "largest_move_of_a_slab_atom_Å": 0.19, "the_last_copy_is_bonded": "C to 1 Co and 1 Si; C to 1 Si", "the_last_copy's_wavenumbers_cm-1": "113 268 330 377 501 550 739 1696 3230", "structure_Å": "C 2.52 0.40 1.11; C 1.20 0.56 1.38; H 0.82 1.17 2.22; C -1.27 6.95 1.11; C -2.58 7.11 1.38; H -2.96 7.71 2.22; C 0.62 3.67 1.11; C -0.69 3.84 1.38; H -1.07 4.45 2.22; C 9.00 0.74 1.17; C 8.16 0.25 1.99; H 7.78 0.00 2.97; C 5.22 7.29 1.17; C 4.37 6.80 1.99; H 4.00 6.56 2.97; C 7.11 4.02 1.17; C 6.26 3.53 1.99; H 5.89 3.29 2.97"}}, {"copies": 7, "per_nm²": 6.3, "each_further_copy_eV": {"rev-vdW-DF2": 3.93, "r²SCAN+rVV10": 4.01, "optB88-vdW": 3.96, "RPBE": 4.52, "range": "0.59 eV, 14% of their mean size (0.08 eV without RPBE)", "signs": "agree"}, "mean_of_all_copies_eV": {"rev-vdW-DF2": 3.57, "r²SCAN+rVV10": 3.75, "optB88-vdW": 3.57, "RPBE": 4.16}, "in_rev-vdW-DF2": {"copies_by_their_bonds": {"C to 1 Co and 1 Si; C to 1 Si": 5, "C to 1 Co and 1 Si (×2)": 2}, "bonds_to_the_slab_Å": {"C–Co": "1.79 to 2.19", "C–Si": "1.79 to 2.04"}, "to_the_nearest_other_copy_Å": "3.04 to 3.30", "mean_bader_charge_e": -1.12, "work_function_eV": 3.61, "largest_move_of_a_slab_atom_Å": 0.2, "the_last_copy_is_bonded": "C to 1 Co and 1 Si; C to 1 Si", "the_last_copy's_wavenumbers_cm-1": "148 295 344 375 503 565 740 1693 3226", "structure_Å": "C 3.92 4.91 1.15; C 4.05 5.93 1.92; H 4.21 6.37 2.90; C 2.43 0.90 1.12; C 3.35 0.54 1.93; H 3.81 0.42 2.90; C 9.93 0.77 1.17; C 10.76 0.19 1.95; H 11.12 -0.08 2.94; C 1.59 8.52 1.13; C 1.09 7.29 1.37; H 1.42 6.65 2.20; C 8.13 3.69 1.16; C 6.82 3.78 1.40; H 6.36 4.29 2.26; C -2.28 7.32 1.12; C -3.12 6.81 1.93; H -3.45 6.47 2.90; C 0.36 4.06 1.17; C 1.22 3.55 1.98; H 1.59 3.29 2.96"}}, {"copies": 9, "per_nm²": 8.1, "each_further_copy_eV": {"rev-vdW-DF2": 3.96, "r²SCAN+rVV10": 4.11, "optB88-vdW": 3.97, "RPBE": 4.6, "range": "0.64 eV, 15% of their mean size (0.15 eV without RPBE)", "signs": "agree"}, "mean_of_all_copies_eV": {"rev-vdW-DF2": 3.65, "r²SCAN+rVV10": 3.83, "optB88-vdW": 3.66, "RPBE": 4.26}, "in_rev-vdW-DF2": {"copies_by_their_bonds": {"C to 1 Co and 1 Si; C to 1 Si": 9}, "bonds_to_the_slab_Å": {"C–Co": "1.80", "C–Si": "2.00 to 2.03"}, "to_the_nearest_other_copy_Å": "3.09", "mean_bader_charge_e": -0.97, "work_function_eV": 2.99, "largest_move_of_a_slab_atom_Å": 0.11, "the_last_copy's_wavenumbers_cm-1": "138 292 342 370 485 583 724 1694 3226", "structure_Å": "C -0.03 4.91 1.13; C -0.03 5.89 1.95; H -0.03 6.34 2.93; C 1.86 8.19 1.13; C 1.86 9.16 1.95; H 1.86 9.62 2.93; C 1.86 1.64 1.13; C 1.86 2.61 1.95; H 1.86 3.07 2.93; C 5.65 1.64 1.13; C 5.64 2.61 1.95; H 5.64 3.07 2.93; C 3.75 4.91 1.13; C 3.75 5.89 1.95; H 3.75 6.34 2.93; C 9.43 1.64 1.13; C 9.43 2.61 1.95; H 9.43 3.07 2.93; C 5.65 8.19 1.13; C 5.64 9.16 1.96; H 5.64 9.62 2.94; C -1.92 8.19 1.13; C -1.92 9.16 1.95; H -1.92 9.62 2.93; C 7.54 4.91 1.13; C 7.53 5.89 1.96; H 7.53 6.34 2.94"}}, {"copies": 12, "per_nm²": 10.8, "mean_of_all_copies_eV": {"rev-vdW-DF2": 3.84, "r²SCAN+rVV10": 4.19, "optB88-vdW": 3.77, "RPBE": 4.48}, "in_rev-vdW-DF2": {"copies_by_their_bonds": {"C to 1 Si": 5, "C to 1 Co and 1 Si; C to 2 Co and 2 Si": 5, "C to 1 Co and 2 Si; C to 1 Si": 1, "C to 1 Co and 2 Si; C to 2 Co and 2 Si": 1}, "bonds_to_the_slab_Å": {"C–Co": "1.93 to 2.30", "C–Si": "1.82 to 2.42"}, "to_the_nearest_other_copy_Å": "2.68 to 2.94", "mean_bader_charge_e": -1.49, "work_function_eV": 3.66, "largest_move_of_a_slab_atom_Å": 1.41, "the_last_copy_is_bonded": "C to 1 Co and 2 Si; C to 2 Co and 2 Si", "the_last_copy's_wavenumbers_cm-1": "333 420 502 618 697 888 922 1094 3011", "structure_Å": "C -0.19 7.39 3.12; C -0.38 7.73 4.27; H -0.55 8.02 5.29; C 9.66 2.76 2.20; C 9.88 2.57 3.38; H 10.07 2.38 4.42; C 6.11 9.01 2.74; C 6.55 8.95 3.87; H 6.95 8.87 4.86; C 2.73 6.18 0.20; C 1.93 6.74 1.21; H 2.43 7.20 2.07; C 6.37 2.74 2.52; C 6.25 2.52 3.71; H 6.17 2.34 4.76; C 4.33 6.29 2.74; C 4.19 6.15 3.94; H 4.08 6.04 5.00; C 0.26 0.88 0.21; C 1.12 1.66 1.01; H 1.46 1.29 1.99; C -1.70 4.80 0.11; C -0.74 5.27 1.07; H -0.64 4.67 1.98; C 4.59 3.02 0.22; C 3.50 3.48 1.03; H 3.69 3.87 2.04; C -3.78 7.54 0.22; C -2.92 8.26 1.08; H -2.56 7.84 2.02; C 9.30 -0.02 1.23; C 8.10 -0.13 1.80; H 7.81 -0.53 2.78; C -0.35 8.37 0.32; C -0.47 9.77 0.89; H -0.16 9.96 1.92"}}, {"copies": 15, "per_nm²": 13.5, "mean_of_all_copies_eV": {"rev-vdW-DF2": 3.9, "r²SCAN+rVV10": 4.24, "optB88-vdW": 3.82, "RPBE": 4.59}, "in_rev-vdW-DF2": {"copies_by_their_bonds": {"C to 1 Si": 7, "C to 1 Co and 1 Si; C to 2 Co and 2 Si": 3, "C to 1 Co and 1 Si; C to 1 Co and 2 Si": 1, "C to 1 Co and 3 Si; C to 1 Si": 1, "C to 1 Co and 1 Si; C to 2 Co and 1 Si": 1, "C to 1 Co and 2 Si": 1, "C to 1 Co and 2 Si; C to 2 Co and 2 Si": 1}, "bonds_to_the_slab_Å": {"C–Co": "1.89 to 2.15", "C–Si": "1.81 to 2.37"}, "to_the_nearest_other_copy_Å": "2.67 to 3.04", "mean_bader_charge_e": -1.36, "work_function_eV": 3.34, "largest_move_of_a_slab_atom_Å": 1.48, "the_last_copy_is_bonded": "C to 1 Co and 1 Si; C to 2 Co and 2 Si", "the_last_copy's_wavenumbers_cm-1": "351 457 572 637 713 873 1212 1288 3016", "structure_Å": "C 0.78 0.94 -0.06; C 1.59 1.62 0.89; H 1.61 1.18 1.90; C -5.27 9.12 2.42; C -5.00 9.11 3.60; H -4.73 9.09 4.64; C -0.41 7.24 3.14; C -0.67 7.69 4.24; H -0.92 8.09 5.20; C 3.67 1.16 3.06; C 3.40 1.57 4.18; H 3.17 1.96 5.15; C 4.44 6.42 2.36; C 4.25 6.45 3.57; H 4.12 6.48 4.63; C 4.60 3.05 0.48; C 3.60 3.63 1.27; H 3.91 4.16 2.18; C 9.76 2.44 1.90; C 10.13 2.22 3.04; H 10.46 2.00 4.03; C 6.70 2.26 2.46; C 6.76 1.71 3.54; H 6.83 1.20 4.48; C 1.35 4.02 2.75; C 1.21 4.44 3.88; H 1.03 4.84 4.86; C 3.89 9.78 0.56; C 2.82 9.62 1.38; H 2.85 9.39 2.45; C 2.61 6.24 0.16; C 1.78 6.70 1.20; H 2.28 7.27 1.99; C -2.77 8.96 0.81; C -3.03 7.69 1.21; H -2.67 7.30 2.17; C 7.23 4.96 1.38; C 7.13 5.16 2.59; H 7.00 5.36 3.64; C 5.44 -1.61 0.33; C 5.57 -0.29 1.09; H 6.07 -0.29 2.07; C -1.68 4.64 0.00; C -0.82 5.10 1.05; H -0.82 4.49 1.96"}}, {"copies": 17, "per_nm²": 15.2, "mean_of_all_copies_eV": {"rev-vdW-DF2": 4.04, "r²SCAN+rVV10": 4.39, "optB88-vdW": 3.97, "RPBE": 4.75}, "in_rev-vdW-DF2": {"copies_by_their_bonds": {"C to 1 Si": 8, "C to 1 Co and 1 Si; C to 2 Co and 2 Si": 6, "C to 1 Co and 2 Si; C to 2 Co and 3 Si": 3}, "bonds_to_the_slab_Å": {"C–Co": "1.86 to 2.25", "C–Si": "1.82 to 2.38"}, "to_the_nearest_other_copy_Å": "2.60 to 2.92", "mean_bader_charge_e": -1.49, "work_function_eV": 3.3, "largest_move_of_a_slab_atom_Å": 1.6, "the_last_copy_is_bonded": "C to 1 Si", "the_last_copy's_wavenumbers_cm-1": "108 115 288 323 452 612 649 2049 3366", "structure_Å": "C 6.99 6.50 2.79; C 7.04 7.04 3.88; H 7.07 7.48 4.86; C 5.27 5.92 0.27; C 4.73 7.13 0.87; H 5.28 7.57 1.72; C 5.22 4.12 2.79; C 5.20 4.10 4.01; H 5.21 4.15 5.08; C 8.67 -0.29 0.34; C 9.86 0.15 0.98; H 9.83 0.65 1.97; C 2.07 4.29 0.17; C 2.78 5.04 1.16; H 2.98 4.52 2.12; C 0.01 7.67 0.22; C 0.68 8.34 1.28; H 0.74 7.84 2.26; C -4.03 7.93 0.27; C -4.12 9.26 1.03; H -4.48 9.28 2.07; C 2.08 2.31 2.62; C 2.19 1.99 3.79; H 2.34 1.70 4.81; C 6.50 3.05 0.18; C 6.97 2.02 1.20; H 6.59 2.26 2.20; C 8.72 3.65 2.58; C 8.82 3.94 3.76; H 8.90 4.23 4.78; C -1.10 2.80 0.11; C -0.18 3.11 1.10; H -0.49 3.52 2.07; C 3.76 1.17 0.22; C 4.36 1.95 1.22; H 4.57 1.48 2.19; C -1.66 9.13 2.64; C -1.31 8.87 3.78; H -0.94 8.64 4.76; C -2.79 5.64 0.23; C -1.93 6.16 1.20; H -2.26 6.53 2.18; C 0.49 5.69 2.56; C 0.68 5.42 3.73; H 0.94 5.19 4.75; C 7.52 0.32 3.18; C 7.60 0.64 4.35; H 7.70 0.90 5.38; C 3.10 7.29 3.11; C 3.45 7.46 4.26; H 3.72 7.63 5.28"}}], "denser_layers": "With 18 copies PET-MAD's relaxations left no such layer: two copies came within bonding distance (57 starts); one of the slab's atoms left its site (7 starts). DFT didn't try that count. So the last row is where the search ended, and a real layer may saturate before or after it.", "lower_structures": ["In rev-vdW-DF2, with 15 in the cell, a start in which one of the slab's atoms left its site ended 0.69 eV a cell lower, so that layer is at best metastable."], "whether_the_methods_agree_on_further_copies": {"margin_eV": 0.05, "on_each_member's_sign": {"agree": 7, "disagree": 0}, "on_each_pair's_order": {"agree": 18, "disagree": 0, "too_close_to_tell": 3}}, "doubts": ["Some of these results are doubtful; see the notes after them."], "notes_on_the_results": {"doubts": ["With 12, 15, 17 in the cell, atoms of the slab move by up to 1.6 Å, which the listed structures don't show. So those energies include a lifting of atoms or a rebuilding of the face, which wasn't searched for itself. They can lie several eV a cell above the lowest, so no further copy's energy is listed between such a row and the next."]}, "run_times": ["a search for a fragment's layers with the learned potential PET-MAD (162 atoms): 6,247 s on 16 vCPUs (AMD EPYC).", "anneals by molecular dynamics, and relaxations with a learned potential, and not DFT, 10 runs (111 to 159 atoms): 95 to 155 s each on one shared H100.", "relaxations with a learned potential, and not DFT, 10 runs (111 to 159 atoms): 1 to 4 s each on one shared H100.", "rev-vdW-DF2 relaxation of a slab in our DFT code, 43 runs (108 to 159 atoms): 32 to 404 s each on 16 vCPUs (AMD EPYC).", "rev-vdW-DF2 single point on a slab in our DFT code, with a search for lower electronic states, 12 runs (108 to 159 atoms): 27 to 418 s each on 16 vCPUs (AMD EPYC).", "r²SCAN+rVV10 single point on a slab in our DFT code, with a search for lower electronic states, 11 runs (108 to 159 atoms): 141 to 373 s each on 16 vCPUs (AMD EPYC).", "optB88-vdW single point on a slab in our DFT code, with a search for lower electronic states, 11 runs (108 to 159 atoms): 43 to 72 s each on 16 vCPUs (AMD EPYC).", "RPBE single point on a slab in our DFT code, with a search for lower electronic states, 11 runs (108 to 159 atoms): 38 to 65 s each on 16 vCPUs (AMD EPYC).", "rev-vdW-DF2 force constants of an adsorbate by finite differences in our DFT code, 10 runs (111 to 159 atoms): 235 to 394 s each on 16 vCPUs (AMD EPYC)."]}